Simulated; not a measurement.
{"formula": "ScNi4As2", "space_group": "P4_2/mnm", "property": "phonon spectrum", "method": {"name": "harmonic phonons by finite displacements in r²SCAN", "program": "The DFT code for the forces and phonopy 4.13 for the interpolation, with our own scripts for the force constants and sums", "known_error": "In our tests on crystals that r²SCAN makes metals without moments, the entropy at 298 K was typically 2% from the measured one and at worst 13% too low (13 crystals), the highest optical frequency at Γ, without any longitudinal shift, typically 4% and at worst 14% (14), and the zone's boundary wasn't tested."}, "notes": ["The force constants are from frozen waves at 7 distinct wavevectors, on a superlattice that is at least 14 Å across.", "The electrons are smeared by 0.15 eV, which weakens any anomaly that comes from the Fermi surface.", "The sums over the modes are given whether or not the crystal survives to each temperature, and leave out anharmonicity, thermal expansion and the electrons' part.", "The k-points can move a metal's low modes far: in our tests a denser mesh raised one by half in one metal, and made a large imaginary one real in another.", "An instability that the Fermi surface causes between the calculated wavevectors could be missed, as could a weak one to a uniform strain.", "The Debye temperature is that of a Debye spectrum with the same mean frequency, and can lie far from the usual one, which rests on the sound waves.", "The dispersion's lines are in the reciprocal axes of the conventional cell, and run from Γ up to the wave that doubles the primitive cell. A point with * is interpolated, which is least sure for the lowest branches, and can make a real mode imaginary."], "values": {"has_imaginary_modes": false, "highest_frequency_cm-1": 312, "optical_frequencies_at_gamma_cm-1": [105, 106, 111, 111, 121, 121, 128, 135, 135, 137, 140, 140, 155, 168, 169, 183, 183, 183, 190, 190, 193, 193, 207, 213, 213, 215, 223, 244, 244, 248, 263, 273, 273, 281, 281, 282, 282, 293, 300], "frequencies_at_zone_boundary_cm-1": {"M": [65, 65, 85, 85, 85, 85, 106, 106, 132, 132, 142, 142, 151, 151, 163, 163, 170, 170, 174, 174, 182, 182, 185, 185, 191, 191, 193, 193, 229, 229, 248, 248, 256, 256, 271, 271, 285, 285, 285, 285, 291, 291], "X": [69, 69, 70, 70, 108, 108, 111, 111, 125, 125, 128, 128, 147, 147, 157, 157, 160, 160, 168, 168, 175, 175, 188, 188, 208, 208, 217, 217, 226, 226, 237, 237, 262, 262, 269, 269, 278, 278, 290, 290, 292, 292], "R": [87, 87, 99, 99, 110, 110, 117, 117, 136, 136, 138, 138, 151, 151, 166, 166, 170, 170, 176, 176, 185, 185, 187, 187, 198, 198, 208, 208, 223, 223, 236, 236, 244, 244, 264, 264, 290, 290, 298, 298, 309, 309], "A": [90, 90, 98, 98, 106, 106, 110, 110, 139, 139, 150, 150, 151, 151, 159, 159, 163, 163, 175, 175, 184, 184, 190, 190, 210, 210, 216, 216, 223, 223, 223, 223, 243, 243, 272, 272, 290, 290, 292, 292, 312, 312], "Z": [100, 100, 101, 101, 110, 110, 111, 111, 131, 131, 150, 150, 155, 155, 157, 157, 178, 178, 179, 179, 186, 186, 190, 190, 190, 190, 210, 210, 217, 217, 238, 238, 239, 239, 264, 264, 288, 288, 300, 300, 310, 310]}, "dispersion_cm-1": {"(ζ, 0, 0)": {"ζ = 0": [0, 0, 0, 105, 106, 111, 111, 121, 121, 128, 135, 135, 137, 140, 140, 155, 168, 169, 183, 183, 183, 190, 190, 193, 193, 207, 213, 213, 215, 223, 244, 244, 248, 263, 273, 273, 281, 281, 282, 282, 293, 300], "ζ = 1/4*": [36, 36, 62, 94, 99, 107, 111, 117, 123, 125, 133, 135, 139, 146, 148, 159, 164, 168, 170, 176, 182, 186, 188, 191, 196, 203, 218, 218, 219, 223, 242, 243, 256, 260, 270, 274, 278, 281, 285, 285, 293, 297], "ζ = 1/2": [69, 69, 70, 70, 108, 108, 111, 111, 125, 125, 128, 128, 147, 147, 157, 157, 160, 160, 168, 168, 175, 175, 188, 188, 208, 208, 217, 217, 226, 226, 237, 237, 262, 262, 269, 269, 278, 278, 290, 290, 292, 292]}, "(ζ, ζ, 0)": {"ζ = 0": [0, 0, 0, 105, 106, 111, 111, 121, 121, 128, 135, 135, 137, 140, 140, 155, 168, 169, 183, 183, 183, 190, 190, 193, 193, 207, 213, 213, 215, 223, 244, 244, 248, 263, 273, 273, 281, 281, 282, 282, 293, 300], "ζ = 1/4*": [40, 50, 87, 87, 97, 101, 103, 112, 124, 129, 133, 134, 145, 146, 157, 161, 165, 166, 170, 173, 183, 187, 187, 187, 193, 197, 214, 214, 223, 226, 238, 249, 255, 262, 267, 276, 277, 284, 284, 287, 292, 295], "ζ = 1/2": [65, 65, 85, 85, 85, 85, 106, 106, 132, 132, 142, 142, 151, 151, 163, 163, 170, 170, 174, 174, 182, 182, 185, 185, 191, 191, 193, 193, 229, 229, 248, 248, 256, 256, 271, 271, 285, 285, 285, 285, 291, 291]}, "(0, 0, ζ)": {"ζ = 0": [0, 0, 0, 105, 106, 111, 111, 121, 121, 128, 135, 135, 137, 140, 140, 155, 168, 169, 183, 183, 183, 190, 190, 193, 193, 207, 213, 213, 215, 223, 244, 244, 248, 263, 273, 273, 281, 281, 282, 282, 293, 300], "ζ = 1/4*": [69, 69, 97, 97, 107, 109, 113, 122, 126, 138, 138, 146, 146, 151, 154, 155, 160, 166, 166, 169, 179, 179, 196, 196, 206, 208, 215, 216, 218, 218, 234, 239, 239, 263, 264, 268, 268, 296, 297, 298, 300, 300], "ζ = 1/2": [100, 100, 101, 101, 110, 110, 111, 111, 131, 131, 150, 150, 155, 155, 157, 157, 178, 178, 179, 179, 186, 186, 190, 190, 190, 190, 210, 210, 217, 217, 238, 238, 239, 239, 264, 264, 288, 288, 300, 300, 310, 310]}}, "density_of_states": {"bin_width_cm-1": 20, "percent_of_modes": [0, 0, 1, 2, 7, 9, 7, 10, 13, 11, 9, 6, 6, 6, 10, 3]}, "mean_frequency_cm-1": 188, "mean_frequency_by_element_cm-1": {"Sc": 179, "Ni": 185, "As": 197}, "debye_temperature_of_the_mean_frequency_K": 360, "widest_gap_cm-1": 0, "zero_point_energy_meV_per_atom": 34.9, "vibrational_free_energy_meV_per_atom": {"50 K": 35, "100 K": 32, "200 K": 16, "298 K": -10, "600 K": -134, "1000 K": -356}, "vibrational_entropy_J_per_K_mol_atoms": {"50 K": 2.0, "100 K": 8.7, "200 K": 21.3, "298 K": 30.2, "600 K": 46.9, "1000 K": 59.5}, "isochoric_heat_capacity_J_per_K_mol_atoms": {"50 K": 5.2, "100 K": 14.3, "200 K": 21.2, "298 K": 23.1, "600 K": 24.5, "1000 K": 24.8}, "isochoric_specific_heat_at_298_K_J_per_g_K": 0.377, "mean_on_site_force_constant_N_per_m": {"Sc": 89, "Ni": 133, "As": 198}, "rms_displacement_along_one_axis_at_298_K_Å": {"Sc": 0.084, "Ni": 0.079, "As": 0.072}, "rms_displacement_along_one_axis_at_0_K_Å": {"Sc": 0.048, "Ni": 0.043, "As": 0.038}, "rms_displacement_by_axis_at_298_K_Å": {"Sc": {"c": 0.084, "perpendicular to c": 0.084}, "Ni": {"c": 0.075, "perpendicular to c": 0.081}, "As": {"c": 0.063, "perpendicular to c": 0.076}}}, "structure": {"cell": {"a": 7.046, "c": 3.71}, "sites": [["Sc", "2a", 0, 0, 0], ["Ni", "8i", 0.1551, 0.589, 0], ["As", "4f", 0.2827, 0.2827, 0]], "relaxed_in": "r²SCAN", "starting_structure": "a calculated one from the Materials Project"}, "ground_state": {"method": "r²SCAN", "program": "dft", "energy_above_hull_meV_per_atom": 0, "magnetic_order": "none"}, "notes_on_the_results": {"notes": ["The zone's boundary is listed only where a wave doubles the cell. The softest mode there has 80% of its kinetic energy on Ni and 20% on As, and moves the atoms mostly perpendicular to c. Ni moves furthest.", "The spectrum has no gap wider than 6 cm⁻¹."]}, "run_times": {"this_property": ["r²SCAN single point (14 atoms, 512 k-points): 43 s on 4 vCPUs (AMD EPYC).", "r²SCAN single point, 43 runs: from 43 s (14 atoms, 512 k-points) to 5.9 min (56 atoms, 128 k-points) on 16 vCPUs, summing to 1.9 h.", "phonopy, phonon spectrum and thermal properties from given force constants (14 atoms): 2 s on 4 vCPUs (AMD EPYC).", "phonopy, phonon density of states from given force constants (14 atoms): 2 s on 4 vCPUs (AMD EPYC).", "phonopy, phonon dispersion from given force constants (14 atoms): 1 s on 4 vCPUs (AMD EPYC).", "Together these used 30 vCPU-hours."]}}